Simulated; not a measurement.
{"formula": "Ba3CaO4", "space_group": "Amm2", "property": "point defect", "of": {"defect": "Ba vacancy", "site": ["Ba", "2a", 0, 0, 0]}, "method": {"name": "r²SCAN supercell at one k-point, searched from several starting structures in PBEsol, corrected for its size, and set against HSE06's band edges", "program": "VASP 6.6.1, with our DFT code for the band edges and the permittivity, and pydefect 0.10.1 for the correction"}, "notes": ["At a charge of 0 or above, the vacancy's holes can bond the anions around it in many ways. So further starting structures brought those anions together, or moved one towards the empty site. The most promising new structures, if any, were also relaxed in r²SCAN, and count where it finds them clearly lower. A still lower one isn't ruled out.", "Only the nearest neighbours are listed, so longer bonds may be left out.", "The remaining notes are on the crystal's structure and ground state.", "The gap in r²SCAN is typically 20 to 30% too narrow, by our tests."], "caution": "Some of these results are doubtful; see the notes after them.", "structure": {"cell": {"a": 5.317, "b": 7.775, "c": 7.768}, "sites": [["Ba", "2a", 0, 0, 0], ["Ba", "4e", 0.5, 0.2499, 0.246], ["Ca", "2a", 0, 0, 0.4725], ["O", "2b", 0.5, 0, 0.5049], ["O", "2b", 0.5, 0, 0.9955], ["O", "4d", 0, 0.2205, 0.2879]], "relaxed_in": "r²SCAN", "starting_structure": "a calculated one from the Open Quantum Materials Database"}, "values": {"stable_charges": null, "transition_levels": null, "formation_energy_with_fermi_level_at_valence_band_top_eV": null, "formation_energy_with_fermi_level_in_mid_gap_eV": null}, "ground_state": {"method": "r²SCAN", "program": "our DFT code", "energy_above_hull_meV_per_atom": 103, "magnetic_order": "none"}, "notes_on_the_results": {"notes": ["By its imaginary polar vibration the perfect crystal would distort at 0 K, and these numbers are for the undistorted form.", "Charges from +2 to −2 were calculated, in a supercell of 64 atoms whose images lie 11.0 Å apart. There, at one mean-value k-point, away from Γ, VASP relaxed 21 defect structures with PBEsol, and then, with r²SCAN, the best at each charge that the defect held. A relaxation stops, often at its first step in the second functional, once it is predicted to gain under 4 meV more in the first or 8 meV in the second, and that gain is counted. One that runs out of steps may have up to 50 meV left. The size correction (after Kumagai and Oba) uses a static permittivity taken as 25 to over 200 by axis. In our DFT code's perturbation theory with r²SCAN a polar vibration is imaginary, at 156i cm⁻¹, so the crystal has no static permittivity of its own, and that vibration is taken as real and very soft. Of two sites it is on the one that is lowest at a charge of −2, by 0.12 eV in PBEsol. Its other charges were started only there, and on another site its levels may differ.", "In our DFT code's perturbation theory with r²SCAN a polar vibration at Γ is imaginary, at 156i cm⁻¹, so the crystal would distort, unless zero-point motion or heat holds it. The numbers below are for its undistorted form, and may include some of that distortion's gain. Any correction for the cell's size uses a stand-in for its permittivity. So they are printed only as calculated, and, whatever is said below, none counts as a value.", "The band edges are HSE06's, by our DFT code, 3.8 eV apart. Aligned by the mean electrostatic potential, HSE06's valence-band top lies 0.72 eV below r²SCAN's, and its conduction-band bottom 0.34 eV above r²SCAN's, whose gap is 2.69 eV with the supercell's settings. Unless it is said below, a deep level stays put while those edges move, so its depth changes by that edge's shift.", "The defect's levels aren't settled, since the perfect crystal itself gains by the distortion that the defect sets off.", "What follows is what came out all the same, and none of it is settled. Started from the distortion around one of the defect's states, the perfect supercell falls by 0.37 eV in PBEsol, and each state's energy may hold a gain of that kind. As the Fermi level rises through the gap, the defect's charge goes from 0 to −2. (0/−2) lies 0.70 eV above the valence-band top and 3.05 eV below the conduction-band bottom. It takes more than one electron at once, but there the charge −1 lies 0.01 eV higher with its hole self-trapped (and its self-interaction taken out), so near that a negative U isn't shown.", "At a charge of −2, its 6 nearest O (at first 2.66 to 2.82 Å away) move by 0.1 to 0.3 Å outwards. At a charge of 0, one O atom nearby moves 1.5 Å, and then has 1 O at 1.51 Å.", "Formation energy, not settled: −0.39 eV with the Fermi level in mid-gap (1.96 eV at the valence-band top and −4.14 eV at the conduction-band bottom), under the conditions of growth that favour the defect most, with a chemical potential, counted from the element at 0 K, of −4.42 eV for Ba, in equilibrium with O₂ gas at 1000 K and 1 bar and solid BaO from the Materials Project. Under the conditions that favour it least, it costs 4.36 eV more. Where the energy is below zero, the defect would form until it had moved the Fermi level. These energies put the crystal 103 meV per atom above its competing phases of other formulas, so it is taken as level with them, which narrows the chemical potentials' range or fixes them.", "At a charge of −1 the defect can capture an electron from the conduction-band bottom, which frees 3.07 eV. Its luminescence isn't settled, since its levels aren't, so these numbers are only for information. The atoms then move, by 8.2 amu^½ Å in mass-weighted distance, and give 0.91 eV to phonons, so the emission peaks at 2.15 eV. Of that relaxation, 0.38 eV is the correction for the cell's size, mostly for the ions' polarisation beyond it. The motion and its forces are only those within the cell. By the forces that set off that motion, the phonons' mean energy is 34 meV, and so the Huang–Rhys factor is 27. That makes the band 0.42 eV wide at half its height in the cold, and 0.55 eV at 300 K. The two states' parabolas cross 1.3 eV up, which is the classical barrier to capture without light. Any error in HSE06's gap passes into these energies. This capture is at the level (−1/−2), 0.69 eV above the valence-band top and 3.07 eV below the conduction-band bottom. That isn't among the levels above, since the state at a charge of −1 misses being stable by 0.01 eV where it comes nearest. In that state the hole traps itself. 60% of its orbital is on one O, with 24% in all on two more O and 7% on one Ba, up to 4.9 Å away. The first O's bond to Ca, of 2.22 Å, lengthens by 0.10 Å, and its 3 bonds to Ba, of 2.53 to 2.59 Å, lengthen by between 0.02 and 0.13 Å."], "on_the_method": {"known_error": "This sort of defect wasn't checked systematically, but donors' levels deeper than 0.1 eV were 0.4 eV from measured ones on average, and anion vacancies' 0.6 eV; formation energies were 0.5 eV off for Schottky and Frenkel pairs, nearly all in halides, and a like calculation of neutral oxygen vacancies was 0.8 eV off."}}, "run_times": {"this_property": ["Our DFT code, r²SCAN single point (8 atoms, 54 k-points): 10 s on 4 vCPUs (Intel Xeon Platinum 8259CL).", "Our DFT code, HSE06 single point with band energies (8 atoms, 54 k-points, bands at 1 k-point): 29 s on 16 vCPUs (AMD EPYC).", "Our DFT code, r²SCAN single point with band energies (8 atoms, 108 k-points, bands at 4 k-points): 11 s on 4 vCPUs (Intel Xeon 6975P-C).", "Our DFT code, r²SCAN DFPT Γ-point phonons, permittivity and Born charges with their ground state (8 atoms, 96 k-points, further k-points of its own for the field's response): 20 s on 16 vCPUs (AMD EPYC).", "pydefect, finite-size charge corrections, 22 runs: 2 to 10 s each on 4 vCPUs, summing to 87 s.", "Its runs, timed or not, include those on the perfect crystal, and any on an element, but not those behind its hull of competing phases."]}}